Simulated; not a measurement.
{"formula": "CaTiSiO5", "space_group": "C2/c", "property": "point defect", "of": {"defect": "Si on Ti's site"}, "method": {"name": "r²SCAN supercell at one k-point, searched from several starting structures in PBEsol, relaxed in VASP, given its energies by single points in our DFT code, corrected for its size, and set against HSE06's band edges", "program": "VASP 6.6.1 for the supercells' structures, with our DFT code for their energies, our DFT code for the band edges and the permittivity, and pydefect 0.10.1 for the correction", "known_error": "This sort of defect wasn't checked systematically, but donors' levels deeper than 0.1 eV were 0.4 eV from measured ones on average, and anion vacancies' 0.6 eV, and localised holes were up to 0.8 eV too deep; formation energies were 0.5 eV off for Schottky and Frenkel pairs, nearly all in halides, and a like calculation of neutral oxygen vacancies was 0.8 eV off. All those tests but the oxygen vacancies' had VASP's energies for the supercells, and not our DFT code's. The cells weren't relaxed again in our DFT code, which would usually change the energies only slightly. A capture's relaxation and emission peak are more sensitive to that."}, "notes": ["Charges from +4 to −2 were calculated, in a supercell of 80 atoms whose images lie 9.9 Å apart. There, at one mean-value k-point, away from Γ, VASP relaxed 22 defect structures with PBEsol, and then, with r²SCAN, the best at each charge that the defect held. A relaxation stops, often at its first step in the second functional, once it is predicted to gain under 4 meV more in the first or 8 meV in the second, and that gain is counted. One that runs out of steps may have up to 50 meV left. The size correction (after Kumagai and Oba) uses a static permittivity of 13 to 191 by axis.", "The remaining notes are on the crystal's structure and ground state.", "A measured crystal that otherwise matches it is reported with a distortion to a lower symmetry, which the calculated one lacks.", "In a wide-gap oxide of Ti, V, Nb, Ta, Mo or W, the gap in r²SCAN is typically 0 to 15% below the measured edge of absorption, by our tests."], "caution": "Some of these results are doubtful; see the notes after them.", "values": {"host_band_gap_eV": 4.69, "stable_charges": null, "transition_levels": [{"charges": "+3/+2", "above_valence_band_eV": null, "below_conduction_band_eV": null}, {"charges": "+2/+1", "above_valence_band_eV": null, "below_conduction_band_eV": null}, {"charges": "+1/0", "above_valence_band_eV": 1.47, "below_conduction_band_eV": 3.22, "kind": "hole localised at the defect"}], "formation_energy_with_fermi_level_at_valence_band_top_eV": {"+3": null, "+2": null, "+1": -0.84, "0": 0.63}, "formation_energy_with_fermi_level_in_mid_gap_eV": 0.63, "growth_for_these_energies": {"favours_the_defect": "most", "chemical_potentials_from_elements_at_0_K_eV": {"Si": -6.86, "Ti": -8.0}, "in_equilibrium_with": ["solid CaSiO₃ from the Materials Project", "solid SiO₂ from the Materials Project"]}, "opposite_growth": {"chemical_potentials_from_elements_at_0_K_eV": {"Si": -0.84, "Ti": -1.52}, "in_equilibrium_with": ["solid CaTi₂O₅ (structure by analogy)"], "adds_to_formation_energy_eV": 0.46}, "unpaired_electrons": {"+3": null, "+2": 0, "+1": 1, "0": 0}, "capture_of_a_carrier": {"charge_before": 1, "captures": "electron", "zero_phonon_line_eV": 3.22, "relaxation_energy_eV": 1.48, "mean_phonon_energy_meV": 69, "huang_rhys_factor": 21.3, "classical_barrier_to_nonradiative_capture_eV": 0.51, "emission_peak_if_radiative_eV": 1.74, "emission_width_at_300_K_eV": 0.81}}, "structure": {"cell": {"a": 6.574, "b": 8.697, "c": 7.038, "beta": 113.81}, "sites": [["Ca", "4e", 0, 0.3296, 0.25], ["Ti", "4a", 0, 0, 0], ["Si", "4e", 0, 0.681, 0.25], ["O", "4e", 0, 0.0702, 0.25], ["O", "8f", 0.1013, 0.2125, 0.6169], ["O", "8f", 0.1853, 0.4352, 0.9102]], "relaxed_in": "r²SCAN", "starting_structure": "a calculated one from the Materials Project"}, "ground_state": {"method": "r²SCAN", "program": "our DFT code", "energy_above_hull_meV_per_atom": 0, "magnetic_order": "none"}, "notes_on_the_results": {"notes": ["Aligned by the mean electrostatic potential, HSE06's valence-band top lies 0.75 eV below r²SCAN's, and its conduction-band bottom 0.48 eV above r²SCAN's, whose gap is 3.46 eV with the supercell's settings. Unless it is said below, a deep level stays put while those edges move, so its depth changes by that edge's shift.", "The formation energies and levels are from single points in our DFT code with r²SCAN, at the same k-point, on the structures that VASP relaxed: the perfect cell's and the defect's at charges of +3, +2, +1 and 0, and also as the trapped hole distorts it. The elements' energies are our DFT code's too, as the chemical potentials are. The structures, the spins, the orbitals that decide which states count and the relaxation that follows a capture are VASP's. So are r²SCAN's own gap and band edges above, and the energy by which the perfect crystal traps a carrier, which therefore compares only roughly with the energies here.", "At the level (+1/0) the hole is localised on a single O (one with 1 Ca, 1 Si and 1 Ti neighbours). Its energy is taken from the orbital that it empties, in the distorted cell with that orbital filled, since r²SCAN would spread it out, and moves with the valence-band top from r²SCAN to HSE06.", "At a charge of 0, it has 6 O at 1.72 to 1.88 Å, where Ti had 6 O at 1.86 to 2.02 Å. At a charge of +3, with one unpaired electron and 70% of the atoms' spin on two O, it has 6 O at 1.62 to 1.91 Å, where Ti had 6 O at 1.86 to 2.02 Å, and lies 0.4 Å off the site, and one O atom has moved 1.0 Å off its site, and two O have formed a bond of 1.39 Å. At a charge of +1 the defect has the localised hole. 73% of its orbital is on one O, with 12% on another O nearby. The first O's bond to Si, of 1.72 Å, lengthens by 0.01 Å, its bond to Ti, of 1.87 Å, lengthens by 0.29 Å, and its bond to Ca, of 2.32 Å, lengthens by 0.03 Å.", "At a charge of +1 the defect can capture an electron from the conduction-band bottom, which frees 3.22 eV. The atoms then move, by 2.5 amu^½ Å in mass-weighted distance, and give 1.48 eV to phonons, so the emission peaks at 1.74 eV. Of that relaxation, 0.41 eV is the correction for the cell's size, mostly for the ions' polarisation beyond it. The motion and its forces are only those within the cell. By the forces that set off that motion, the phonons' mean energy is 69 meV, and so the Huang–Rhys factor is 21. That makes the band 0.75 eV wide at half its height in the cold, and 0.81 eV at 300 K. The two states' parabolas cross 0.51 eV up, which is the classical barrier to capture without light. Any error in HSE06's gap passes into these energies. Stiff modes rule the phonons' mean energy, so the Huang–Rhys factor is a lower bound. The electron is taken from its band's edge, though by this method it first traps itself in this crystal, by 0.60 eV, which would lower the zero-phonon line by as much. In our tests in GaN, this method's emission peaks were 0.15 to 0.9 eV too low.", "The closed shell at a charge of +2 came out unstable beside a stable open one, from whose structure it wasn't started. So a lower form or spin of it may have been missed, and its energy and levels aren't settled. By this method a hole also traps itself in the perfect crystal, by 0.99 eV, so no more than the rest of its depth binds it to the defect.", "These numbers aren't settled, and are only for information. With the Fermi level at the valence-band top, the formation energy came out at −1.32 eV at a charge of +2.", "O₂ is taken as no richer than at 1000 K and 1 bar, and all else is at 0 K. With the Fermi level near enough to the valence-band top its energy is below zero, so it would form until it had pushed the Fermi level back.", "Its structure at a charge of +2 isn't described here, and may differ by bonds that are broken or made. An electron that might trap itself beside it wasn't sought. Only the nearest neighbours are listed, so longer bonds may be left out. In such a compound of Ti, HSE06's gap may be too wide as well as too narrow, and the levels' depths err with it. The edges' error also passes into the formation energies of charged states, and of those with a shallow or localised carrier.", "With two or more holes, this defect may have a lower structure than the search found, since the atoms around it can then bond or move in more ways than were tried. So the values that this is likeliest to change aren't given, and the others are for the structures that were found."]}, "run_times": {"this_property": ["Our DFT code, r²SCAN single point (16 atoms, 48 k-points): 8 s on 4 vCPUs (AMD EPYC).", "Our DFT code, HSE06 single point with band energies (16 atoms, 30 k-points, bands at 5 k-points): 61 s on 16 vCPUs (AMD EPYC).", "Our DFT code, r²SCAN single point with band energies (16 atoms, 120 k-points, bands at 4 k-points): 12 s on 4 vCPUs (AMD EPYC).", "Our DFT code, r²SCAN DFPT Γ-point phonons, permittivity and Born charges with their ground state (16 atoms, 48 k-points, further k-points of its own for the field's response): 27 s on 16 vCPUs (AMD EPYC).", "Our DFT code, r²SCAN DFPT Γ-point phonons with their ground state (16 atoms, 245 k-points): 56 s on 16 vCPUs (AMD EPYC).", "pydefect, finite-size charge corrections, 28 runs: 3 to 8 s each on 4 vCPUs, summing to 2.1 min.", "Our DFT code, r²SCAN single point, 6 runs (80 atoms, 1 k-point): from 22 s (charged cell) to 2.2 min (spin-polarised, charged cell) on 4 vCPUs (Intel Xeon), summing to 5.5 min.", "Our DFT code, r²SCAN single point with band energies (16 atoms, 120 k-points, bands at 15 k-points): 14 s on 4 vCPUs (Intel Xeon).", "Its runs, timed or not, include those on the perfect crystal, and any on an element, but not those behind its hull of competing phases."]}}